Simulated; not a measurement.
{"formula": "TiPd5Al4", "space_group": "P4/mmm", "property": "plasma frequency and Fermi velocity", "method": {"name": "r²SCAN", "program": "The DFT code and BoltzTraP2 26.3.1", "known_error": "In our tests on 28 metals, its plasma frequencies missed the measured ones by 13% in the median and were mostly too high, most of all in the magnets Fe and FeSn, at 1.7 and 2.6 times the measured."}, "notes": ["BoltzTraP2 interpolated the bands from 3472 irreducible k-points. The sums over the Fermi surface are at 300 K, without spin–orbit coupling. The plasma frequency is Drude's, unscreened. All electrons are taken to have one mean free path λ, which isn't calculated. Correlations that make electrons heavier are left out.", "These are the figures of the magnetic order that is given, and can change much with that order.", "The remaining notes are on the crystal's structure and ground state.", "r²SCAN can give a metal moments that are too large, or that the real one lacks, and can choose the wrong order."], "caution": "The crystal's structure or ground state is in some doubt; see the notes after the results.", "structure": {"cell": {"a": 2.992, "c": 16.195}, "sites": [["Ti", "1a", 0, 0, 0], ["Pd", "1d", 0.5, 0.5, 0.5], ["Pd", "2h", 0.5, 0.5, 0.1148], ["Pd", "2h", 0.5, 0.5, 0.3054], ["Al", "2g", 0, 0, 0.2073], ["Al", "2g", 0, 0, 0.4027]], "relaxed_in": "r²SCAN", "starting_structure": "a calculated one from the Alexandria database"}, "values": {"plasma_frequency_eV": 5.76, "rms_fermi_velocity_1e5_m_per_s": 6.48, "resistivity_times_mean_free_path_1e-16_ohm_m2": 10.3, "lowest_plasma_frequency_eV": 4.41, "highest_plasma_frequency_eV": 6.32, "resistivity_times_mean_free_path_along_best_axis_1e-16_ohm_m2": 8.46, "resistivity_times_mean_free_path_along_worst_axis_1e-16_ohm_m2": 18.4}, "ground_state": {"method": "r²SCAN", "program": "dft", "energy_above_hull_meV_per_atom": 36, "magnetic_order": "antiferromagnetic", "kind_of_order_is_decided_in_this_method": false}, "notes_on_the_results": {"notes": ["The plasma frequency is 6.32 eV in the ab plane and 4.41 along c, with a root mean square of 5.76. On their own k-mesh, these sums have 0.44 states per eV and atom at the Fermi level.", "The resistivity times λ is 8.46 × 10⁻¹⁶ Ω m² in the ab plane and 18.4 along c, with a harmonic mean of 10.3.", "The remaining notes are on the crystal's structure and ground state.", "The magnetic order is undecided, since the lowest states are too close to rank with confidence."]}, "run_times": {"this_property": ["r²SCAN single point with band energies, 25 runs (20 atoms, 288 k-points, spin-polarised): from 28 s (bands at 42 k-points) to 92 s (bands at 320 k-points) on 16 vCPUs (AMD EPYC), summing to 25 min.", "BoltzTraP2, band interpolation and Boltzmann transport, 5 runs (20 atoms, 26 bands): from 11 s (42 irreducible k-points) to 31 s (1,265 irreducible k-points) on 4 vCPUs (AMD EPYC), summing to 99 s.", "BoltzTraP2, band interpolation and Boltzmann transport (20 atoms, 26 bands, 3,472 irreducible k-points): 82 s on 32 vCPUs (AMD EPYC).", "Together these used 7.5 vCPU-hours."]}}